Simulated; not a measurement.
{"formula": "Li4FeNbO6", "space_group": "C2", "property": "electric field gradients and quadrupole couplings", "method": {"name": "r²SCAN+U (U = 2.5 eV on Fe)", "program": "dft", "known_error": "In our tests on 74 crystals, none a known magnet or with a U, 83 quadrupole couplings lay typically 10% from the measured ones, but small ones can be far off, and in four salts with nearly degenerate d orbitals Fe's Mössbauer splittings were mostly 1.6 to 3 times too large."}, "notes": ["The gradients are for atoms at rest. Vzz is the tensor's principal value of largest size. A coupling is the size of eQVzz/h, for the isotope's tabulated quadrupole moment Q (Stone, IAEA, INDC(NDS)-0833, 2021). A site's number counts its element's sites in the structure's order.", "The gradients are those of the magnetic state, whose order, uneven filling of the orbitals or slight distortion can give a site a gradient or an asymmetry that the structure's symmetry forbids. Where it makes a site's atoms differ, the largest is given. An NQR line leaves out the hyperfine field of that order, which would split it.", "The remaining notes are on the crystal's structure and ground state.", "In our tests on oxides, the gap in r²SCAN with a U missed measured ones by 0.5 eV on average, and was about as often too wide as too narrow.", "r²SCAN+U can choose the wrong magnetic order, or give one to a crystal that really has none."], "caution": "Some of these results are doubtful; see the notes after them.", "values": {"sites": {"Li1": {"Vzz_1e21_V_per_m2": 0.055, "asymmetry": 0.88, "isotope": "7Li", "quadrupole_coupling_size_MHz": 0.053, "highest_NQR_line_MHz": 0.03}, "Li2": {"Vzz_1e21_V_per_m2": 0.06, "asymmetry": 0.22, "isotope": "7Li", "quadrupole_coupling_size_MHz": 0.058, "highest_NQR_line_MHz": 0.029}, "Li3": {"Vzz_1e21_V_per_m2": -0.077, "asymmetry": 0.49, "isotope": "7Li", "quadrupole_coupling_size_MHz": 0.074, "highest_NQR_line_MHz": 0.039}, "Li4": {"Vzz_1e21_V_per_m2": -0.034, "asymmetry": 0.45, "isotope": "7Li", "quadrupole_coupling_size_MHz": 0.033, "highest_NQR_line_MHz": 0.017}, "Fe": {"Vzz_1e21_V_per_m2": 0.78, "asymmetry": 0.24}, "Nb": {"Vzz_1e21_V_per_m2": 1.67, "asymmetry": 0.92, "Vzz_axis": "at 50° to its shortest bond (to O)", "isotope": "93Nb", "quadrupole_coupling_size_MHz": 13.0, "highest_NQR_line_MHz": 2.0}, "O1": {"Vzz_1e21_V_per_m2": 2.24, "asymmetry": 0.27, "isotope": "17O", "quadrupole_coupling_size_MHz": 1.39, "highest_NQR_line_MHz": 0.41}, "O2": {"Vzz_1e21_V_per_m2": 2.18, "asymmetry": 0.51, "isotope": "17O", "quadrupole_coupling_size_MHz": 1.35, "highest_NQR_line_MHz": 0.387}, "O3": {"Vzz_1e21_V_per_m2": 2.1, "asymmetry": 0.47, "isotope": "17O", "quadrupole_coupling_size_MHz": 1.3, "highest_NQR_line_MHz": 0.375}}}, "structure": {"cell": {"a": 5.153, "b": 8.897, "c": 5.128, "beta": 109.81}, "sites": [["Li", "2a", 0, 0, 0], ["Li", "2a", 0, 0.3173, 0], ["Li", "2a", 0, 0.6701, 0], ["Li", "2b", 0, 0.1605, 0.5], ["Fe", "2b", 0, 0.8288, 0.5], ["Nb", "2b", 0, 0.494, 0.5], ["O", "4c", 0.2257, 0.6587, 0.7358], ["O", "4c", 0.2424, 0.4867, 0.2703], ["O", "4c", 0.2501, 0.8386, 0.2673]], "relaxed_in": "r²SCAN+U (U = 2.5 eV on Fe)", "starting_structure": "a calculated one from the Open Quantum Materials Database"}, "ground_state": {"method": "r²SCAN+U", "program": "dft", "energy_above_hull_meV_per_atom": 27, "magnetic_order": "antiferromagnetic"}, "notes_on_the_results": {"notes": ["By Löwdin's projections, Nb's d orbitals hold 3.15 electrons, and dxy + dx²−y² − (dxz + dyz)/2 − dz² is +0.03, with z along the axis of Vzz. These counts move charge from anions to cations, so they compare only between sites with like neighbours, and to about 0.03 electron. A positive imbalance makes Vzz more positive, but uneven p orbitals, which aren't counted, often outweigh it.", "Where the asymmetry is near 1, Vzz's sign and axis say little."]}, "run_times": {"this_property": ["r²SCAN+U single point with electric field gradients (24 atoms, 180 k-points, spin-polarised): 49 s on 16 vCPUs (Intel Xeon).", "r²SCAN+U single point (24 atoms, 180 k-points, spin-polarised): 69 s on 16 vCPUs (Intel Xeon).", "Together these used 31 vCPU-minutes."]}}